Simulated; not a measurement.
{"formula": "ZnSnGe2O6", "space_group": "C2/c", "property": "effective masses", "method": {"name": "r²SCAN without spin–orbit coupling or phonons, as the bare bands' conductivity masses, averaged over each edge's carriers at 300 K", "program": "The DFT code and BoltzTraP2 26.3.1", "known_error": "We have no test on bands as narrow as its holes', whose masses depend strongly on the functional, and whose real carriers often hop as small polarons, while in our tests the electrons' masses of 12 semiconductors were 8% off HSE06's."}, "notes": ["A carrier's mass is the harmonic mean over directions.", "The distance to the next band is the least at one k-point, among the states within 0.1 eV of the edge.", "Coordinates of k are in the reciprocal axes of the conventional cell.", "The remaining notes are on the crystal's structure and ground state.", "The gap in r²SCAN is typically 20 to 30% too narrow, by our tests."], "caution": "The crystal's structure or ground state is in some doubt; see the notes after the results.", "values": {"electron_mass_mₑ": 1.1, "electron_masses_by_direction_mₑ": {"at 3° from c": 0.54, "along b": 1.7, "at 3° from the normal to the bc plane": 2.9}, "electron_density_of_states_mass_mₑ": 2.0, "effective_density_of_conduction_states_at_300_K_per_cm3": 7.3e+19, "conduction_bottom_at": "near k = (0.63, 0, −0.02)", "distance_to_the_next_conduction_band_eV": 0.77, "hole_mass_mₑ": 3.1, "hole_masses_by_direction_mₑ": {"at 21° from c": 2.0, "along b": 2.6, "at 11° from [101]": 9.6}, "hole_density_of_states_mass_mₑ": 3.2, "effective_density_of_valence_states_at_300_K_per_cm3": 1.4e+20, "valence_top_at": "Γ", "distance_to_the_next_valence_band_eV": 0.38}, "structure": {"cell": {"a": 10.976, "b": 10.088, "c": 5.618, "beta": 109.68}, "sites": [["Zn", "4e", 0, 0.2817, 0.25], ["Sn", "4e", 0, 0.8534, 0.25], ["Ge", "8f", 0.2249, 0.4036, 0.7038], ["O", "8f", 0.0854, 0.3047, 0.6101], ["O", "8f", 0.1367, 0.1874, 0.1521], ["O", "8f", 0.2114, 0.5337, 0.9012]], "relaxed_in": "r²SCAN", "starting_structure": "a calculated one from the Materials Project"}, "ground_state": {"method": "r²SCAN", "program": "dft", "energy_above_hull_meV_per_atom": 106, "magnetic_order": "none"}, "notes_on_the_results": {"notes": ["The remaining notes are on the crystal's structure and ground state.", "The crystal's relaxation moved far from the starting structure.", "Learned potentials relaxed some other structures of this formula and put them higher, and DFT didn't calculate them, so one may still be lower."]}, "run_times": {"this_property": ["r²SCAN single point with band energies, 5 runs (20 atoms, 36 k-points): from 13 s (bands at 60 k-points) to 32 s (bands at 320 k-points) on 16 vCPUs (Intel Xeon), summing to 1.9 min.", "r²SCAN single point with band energies (20 atoms, 36 k-points, bands at 1 k-point): 18 s on 4 vCPUs (Intel Xeon).", "BoltzTraP2, band interpolation and Boltzmann transport (20 atoms, 3 bands, 538 irreducible k-points): 5 s on 4 vCPUs (AMD EPYC).", "Together these used 31 vCPU-minutes."]}}